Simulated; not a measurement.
{"formula": "YSF", "space_group": "P4/nmm", "property": "point defect", "of": {"defect": "interstitial Y"}, "method": {"name": "DD-RSH-CAM supercell at one k-point, with the atoms held where r²SCAN left them after a search in PBEsol, and corrected for its size", "program": "VASP 6.6.1, with our DFT code for the band gap and the permittivities, and pydefect 0.10.1 for the correction", "known_error": "This sort of defect wasn't checked systematically, but donors' levels deeper than 0.1 eV were 0.4 eV from measured ones on average, and anion vacancies' 0.2 eV."}, "notes": ["Charges from +3 to +1 were calculated, in a supercell of 48 atoms whose images lie 10.2 Å apart. There, at one mean-value k-point, away from Γ, VASP relaxed six defect structures with PBEsol, and then, with r²SCAN, the best at each charge that the defect held. A relaxation stops, often at its first step in the second functional, once it is predicted to gain under 4 meV more in the first or 8 meV in the second, and that gain is counted. One that runs out of steps may have up to 50 meV left. The size correction (after Kumagai and Oba) uses a static permittivity of 14.4 to 16.1 by axis.", "Only its likeliest places were calculated, so a lower one may have been missed. Only the nearest neighbours are listed, so longer bonds may be left out.", "A shallow level's depth isn't the hybrid's own, since the model takes its mass and permittivity from the study in r²SCAN. In our tests on seven alkali halides, DD-RSH-CAM's gap was within 0.45 eV of the measured one in five, and 0.8 and 1.3 eV too wide in the two fluorides. So this gap may be too wide, and levels may lie nearer one edge or both than is given.", "The remaining notes are on the crystal's structure and ground state.", "The gap in r²SCAN is typically 20 to 30% too narrow, by our tests."], "caution": "Some of these results are doubtful; see the notes after them.", "structure": {"origin_choice": 2, "cell": {"a": 3.777, "c": 6.822}, "sites": [["Y", "2c", 0.25, 0.25, 0.227], ["S", "2c", 0.25, 0.25, 0.6457], ["F", "2a", 0.75, 0.25, 0]], "relaxed_in": "r²SCAN", "starting_structure": "a calculated one from the Materials Project"}, "values": {"host_band_gap_eV": 2.77, "stable_charges": [3, 2, 1, 0], "further_charges_may_be_stable": true, "transition_levels": [{"charges": "+3/+2", "above_valence_band_eV": 2.56, "below_conduction_band_eV": 0.21, "kind": "shallow donor"}, {"charges": "+2/+1", "above_valence_band_eV": 2.68, "below_conduction_band_eV": 0.09, "kind": "shallow donor"}, {"charges": "+1/0", "above_valence_band_eV": 2.75, "below_conduction_band_eV": 0.02, "kind": "shallow donor"}]}, "ground_state": {"method": "r²SCAN", "program": "our DFT code", "energy_above_hull_meV_per_atom": 0, "magnetic_order": "none"}, "notes_on_the_results": {"notes": ["VASP then ran DD-RSH-CAM on two of the defect's structures and on the perfect cell, with the atoms held. Those are the states that were stable in r²SCAN or might become so, and the hybrid hasn't tested any other charge. The valence-band top is the perfect cell's highest level, moved by r²SCAN's step from its k-point to the true top, and the gap of 2.8 eV is DD-RSH-CAM's by our DFT code. DD-RSH-CAM's share of exact exchange falls from 100% at short range to 19% at long range, which is the inverse of the crystal's electronic permittivity, and is half way between at 0.3 Å.", "As the Fermi level rises through the gap, the defect's charge goes from +3 to +2, then +1, then 0. (+3/+2) is shallow: no deeper state of its electron was found, and a hydrogen-like model with a calculated band mass of 0.41 free-electron masses binds it by roughly 0.21 eV. (+2/+1) is shallow: no deeper state of its electron was found, and a hydrogen-like model with a calculated band mass of 0.41 free-electron masses binds it by roughly 0.092 eV. (+1/0) is shallow: no supercell had that charge, and a hydrogen-like model with a calculated band mass of 0.41 free-electron masses binds it by roughly 0.023 eV. No negative state was found to be stable in the gap.", "Counting from the valence-band top, the study from r²SCAN's energies, in HSE06's gap of 2.3 eV, has (+3/+2) shallow, about 0.21 eV from the conduction-band bottom by a hydrogen-like model; (+2/+1) shallow, about 0.092 eV from the conduction-band bottom by a hydrogen-like model; (+1/0) shallow, about 0.023 eV from the conduction-band bottom by a hydrogen-like model.", "At a charge of +3, it has 5 S at 2.34 to 2.63 Å and 1 Y at 2.70 Å, and one Y atom has moved 1.2 Å away from it.", "In DD-RSH-CAM some of the charge is in a band at a charge of +2, so that state is left out.", "At a charge of +3, DD-RSH-CAM leaves a force of 0.8 eV/Å, net of any in the perfect cell, on an atom, so that state might gain up to some tenths of an eV by relaxing.", "No run was made at a charge of 0, so a deeper state there isn't ruled out. No run was made at a negative charge, since the search stops where PBEsol shows no level of the defect's own for more electrons, so such a state isn't ruled out.", "These further numbers aren't settled. A state at a charge of +2 isn't counted, since some of the charge is in a band. If it is counted, then by DD-RSH-CAM's own states, at +3 and +2, (+3/+2) lies 0.07 eV inside the conduction band. The energy of so spread an electron depends on the cell. At its one k-point, the perfect crystal's lowest empty level lies 0.95 eV above the conduction-band bottom, and the electron gains up to 0.37 eV by exchange with itself.", "The remaining notes are on the crystal's structure and ground state.", "Only estimates put some other structures of this formula higher, so one may still be lower. They rest partly on a stored DFT result in our DFT code's r²SCAN, and partly on a structure that a learned potential relaxed, and DFT didn't."]}, "run_times": {"this_property": ["Our DFT code, r²SCAN DFPT permittivity and Born charges with their ground state (6 atoms, 150 k-points, further k-points of its own for the field's response): 16 s on 4 vCPUs (AMD EPYC).", "Our DFT code, RPA@r²SCAN dielectric matrix at one q-point with its ground state (6 atoms, 4 k-points, 873 empty bands, 150 eV screening cutoff): 11 s on 4 vCPUs (AMD EPYC).", "Our DFT code, DD-RSH-CAM single point (6 atoms, 108 k-points): 12 s on 16 vCPUs (AMD EPYC).", "Our DFT code, r²SCAN single point (6 atoms, 100 k-points): 4 s on 4 vCPUs (AMD EPYC).", "Our DFT code, HSE06 single point (6 atoms, 108 k-points): 10 s on 16 vCPUs (AMD EPYC).", "Our DFT code, r²SCAN single point with band energies (6 atoms, 216 k-points, bands at 4 k-points): 6 s on 4 vCPUs (AMD EPYC).", "Our DFT code, r²SCAN DFPT Γ-point phonons, permittivity and Born charges with their ground state (6 atoms, 150 k-points, further k-points of its own for the field's response): 30 s on 4 vCPUs (AMD EPYC).", "pydefect, finite-size charge corrections, 11 runs: 2 to 3 s each on 4 vCPUs, summing to 27 s.", "Its runs, timed or not, include those on the perfect crystal, and the semilocal search for the defect's structures."]}}